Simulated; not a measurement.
{"material": "amorphous Ti₀.₇Zr₀.₃O₂ on 4H-SiC", "family": "amorphous insulators on GaN and silicon carbide", "design": {"channel": "4H-SiC", "host": "Ti", "guest": "Zr", "share": 0.3, "nitrogen": 0}, "what": "one periodic stack of amorphous Ti₀.₇Zr₀.₃O₂ and 4H-SiC(0001), with two interfaces", "formula": "Ti23Zr10C120H24O78Si120", "method": "Quenched from the melt with the learned potential PET-MAD, and partly relaxed in r²SCAN with the channel's inner planes held. The barriers use this stack's line-up, HSE06 edges for the channel, and dielectric-dependent PBE0 edges for the vibrating glass. The channel is two mirrored halves, whose backs are capped with hydrogen and face each other across a gap.", "check_against_measurements": {"summary": "Barriers for holes were compared with 18 photoemission values from three groups, mostly of simple oxides on GaN. A change of insulator within one group's values was 0.63 eV off, against 1.03 eV for predicting no change, but among the metal oxides alone it was hardly better than predicting no change. Barriers for electrons failed the same check (1.6 eV off, no better than no change), and oxynitrides, the interface's own dipole and the other properties are unchecked.", "properties": {"barrier for holes": {"bar": "missed, with an error in a change of 0.63 eV, where 0.5 was allowed and predicting no change gives 1.03", "least_change_taken_as_resolved": "0.65 eV"}}, "failed": {"barrier for electrons": "an error in a change of 1.63 eV, against a bar of 0.50 and 1.60 for predicting no change"}}, "known_limit": "Against 12 measured cases on GaN and SiC, ten of this method's conduction edges were within about 0.8 eV, as often high as low. MgO's was about 3 eV too low, and that of an oxide of Al and Ti 1.5 eV too high. So a change in the barrier for electrons between insulators was no better than predicting none.", "caveats": ["By our own rule, a cell is partly crystallised if its cations' strongest Bragg peak is over half a perfect crystal's. Glassy ones have 0.15 to 0.4 of it, and some lie between.", "The hybrid's gaps of these glasses can miss those of real films by about 2 eV either way. Silica's is 9.9 eV against a measured 8.9 (Afanas'ev and Stesmans, 2000), and MgO's barriers on GaN are 2.3 eV for holes and 0.1 for electrons, against a measured 1.2 and 2.8 (Supardan and colleagues, 2019)."], "quench_ps": 14.1, "partly_crystallised": false, "strongest_bragg_peak_of_the_cations": 0.424, "barriers_ev": {"electrons": -0.451, "holes": 1.929}, "r2scan_gap_at_one_k_point_ev": 1.452, "largest_force_left_ev_angstrom": 0.095, "structure_from_learned_potential": {"lattice_angstrom": [[9.228, 5.328, 0.0], [-9.228, 5.328, 0.0], [0.0, 0.0, 45.188]], "sites_fractional": [["Si", 0.9985, 0.5024, 0.6068], ["Si", 0.165, 0.8392, 0.6067], ["Si", 0.9931, 0.0009, 0.6067], ["Si", 0.1678, 0.3395, 0.607], ["Si", 0.334, 0.6685, 0.6051], ["Si", 0.3353, 0.1688, 0.6067], ["Si", 0.4972, 0.5003, 0.6067], ["Si", 0.6641, 0.839, 0.6071], ["Si", 0.4937, 0.997, 0.6046], ["Si", 0.6672, 0.3373, 0.6061], ["Si", 0.834, 0.6672, 0.6071], ["Si", 0.8341, 0.1727, 0.6056], ["C", 0.1658, 0.6705, 0.5935], ["C", 0.3305, 0.0018, 0.5915], ["C", 0.1651, 0.1687, 0.5943], ["C", 0.333, 0.5015, 0.5918], ["C", 0.4994, 0.8342, 0.5912], ["C", 0.4999, 0.3358, 0.5925], ["C", 0.6666, 0.6701, 0.5945], ["C", 0.8301, 0.0031, 0.5922], ["C", 0.6638, 0.1675, 0.593], ["C", 0.8336, 0.5028, 0.592], ["C", 0.9973, 0.8355, 0.5927], ["C", 0.0014, 0.3378, 0.5923], ["Si", 0.1663, 0.6674, 0.5511], ["Si", 0.3325, 0.0001, 0.5504], ["Si", 0.1663, 0.167, 0.5515], ["Si", 0.3331, 0.4999, 0.5505], ["Si", 0.5002, 0.8333, 0.5502], ["Si", 0.5, 0.3337, 0.5509], ["Si", 0.6667, 0.6674, 0.5515], ["Si", 0.8326, 0.0002, 0.5507], ["Si", 0.6661, 0.1669, 0.5508], ["Si", 0.8335, 0.5007, 0.5507], ["Si", 0.9995, 0.8336, 0.551], ["Si", 0.0005, 0.3343, 0.5507], ["C", 0.1667, 0.5, 0.5369], ["C", 0.3333, 0.8333, 0.5369], ["C", 0.1667, 1.0, 0.5369], ["C", 0.3333, 0.3333, 0.5369], ["C", 0.5, 0.6667, 0.5369], ["C", 0.5, 0.1667, 0.5369], ["C", 0.6667, 0.5, 0.5369], ["C", 0.8333, 0.8333, 0.5369], ["C", 0.6667, 1.0, 0.5369], ["C", 0.8333, 0.3333, 0.5369], ["C", 0.0, 0.6667, 0.5369], ["C", 0.0, 0.1667, 0.5369], ["Si", 0.1667, 0.5, 0.495], ["Si", 0.3333, 0.8333, 0.495], ["Si", 0.1667, 1.0, 0.495], ["Si", 0.3333, 0.3333, 0.495], ["Si", 0.5, 0.6667, 0.495], ["Si", 0.5, 0.1667, 0.495], ["Si", 0.6667, 0.5, 0.495], ["Si", 0.8333, 0.8333, 0.495], ["Si", 0.6667, 1.0, 0.495], ["Si", 0.8333, 0.3333, 0.495], ["Si", 0.0, 0.6667, 0.495], ["Si", 0.0, 0.1667, 0.495], ["C", 0.1667, 0.6667, 0.4811], ["C", 0.3333, 0.0, 0.4811], ["C", 0.1667, 0.1667, 0.4811], ["C", 0.3333, 0.5, 0.4811], ["C", 0.5, 0.8333, 0.4811], ["C", 0.5, 0.3333, 0.4811], ["C", 0.6667, 0.6667, 0.4811], ["C", 0.8333, 0.0, 0.4811], ["C", 0.6667, 0.1667, 0.4811], ["C", 0.8333, 0.5, 0.4811], ["C", 0.0, 0.8333, 0.4811], ["C", 0.0, 0.3333, 0.4811], ["Si", 0.1667, 0.6667, 0.4393], ["Si", 0.3333, 0.0, 0.4393], ["Si", 0.1667, 0.1667, 0.4393], ["Si", 0.3333, 0.5, 0.4393], ["Si", 0.5, 0.8333, 0.4393], ["Si", 0.5, 0.3333, 0.4393], ["Si", 0.6667, 0.6667, 0.4393], ["Si", 0.8333, 0.0, 0.4393], ["Si", 0.6667, 0.1667, 0.4393], ["Si", 0.8333, 0.5, 0.4393], ["Si", 0.0, 0.8333, 0.4393], ["Si", 0.0, 0.3333, 0.4393], ["C", 1.0, 0.5, 0.4255], ["C", 0.1667, 0.8333, 0.4255], ["C", 0.0, 0.0, 0.4255], ["C", 0.1667, 0.3333, 0.4255], ["C", 0.3333, 0.6667, 0.4255], ["C", 0.3333, 0.1667, 0.4255], ["C", 0.5, 0.5, 0.4255], ["C", 0.6667, 0.8333, 0.4255], ["C", 0.5, 1.0, 0.4255], ["C", 0.6667, 0.3333, 0.4255], ["C", 0.8333, 0.6667, 0.4255], ["C", 0.8333, 0.1667, 0.4255], ["Si", 1.0, 0.5, 0.3836], ["Si", 0.1667, 0.8333, 0.3836], ["Si", 0.0, 0.0, 0.3836], ["Si", 0.1667, 0.3333, 0.3836], ["Si", 0.3333, 0.6667, 0.3836], ["Si", 0.3333, 0.1667, 0.3836], ["Si", 0.5, 0.5, 0.3836], ["Si", 0.6667, 0.8333, 0.3836], ["Si", 0.5, 1.0, 0.3836], ["Si", 0.6667, 0.3333, 0.3836], ["Si", 0.8333, 0.6667, 0.3836], ["Si", 0.8333, 0.1667, 0.3836], ["C", 0.1667, 0.6667, 0.3696], ["C", 0.3333, 0.0, 0.3696], ["C", 0.1667, 0.1667, 0.3696], ["C", 0.3333, 0.5, 0.3696], ["C", 0.5, 0.8333, 0.3696], ["C", 0.5, 0.3333, 0.3696], ["C", 0.6667, 0.6667, 0.3696], ["C", 0.8333, 0.0, 0.3696], ["C", 0.6667, 0.1667, 0.3696], ["C", 0.8333, 0.5, 0.3696], ["C", 0.0, 0.8333, 0.3696], ["C", 0.0, 0.3333, 0.3696], ["H", 0.1667, 0.6667, 0.3459], ["H", 0.3333, 0.0, 0.3459], ["H", 0.1667, 0.1667, 0.3459], ["H", 0.3333, 0.5, 0.3459], ["H", 0.5, 0.8333, 0.3459], ["H", 0.5, 0.3333, 0.3459], ["H", 0.6667, 0.6667, 0.3459], ["H", 0.8333, 0.0, 0.3459], ["H", 0.6667, 0.1667, 0.3459], ["H", 0.8333, 0.5, 0.3459], ["H", 0.0, 0.8333, 0.3459], ["H", 0.0, 0.3333, 0.3459], ["Si", 0.9992, 0.5016, 0.0], ["Si", 0.1669, 0.8332, 1.0], ["Si", 0.0, 0.0021, 0.9998], ["Si", 0.1655, 0.3356, 0.0002], ["Si", 0.3334, 0.6681, 0.0017], ["Si", 0.3333, 0.1692, 0.999], ["Si", 0.4966, 0.5004, 0.0002], ["Si", 0.6703, 0.8365, 0.9995], ["Si", 0.4987, 0.0032, 0.9987], ["Si", 0.6644, 0.3324, 0.9981], ["Si", 0.8336, 0.6692, 0.9994], ["Si", 0.8366, 0.1682, 0.9989], ["C", 0.1661, 0.6676, 0.0146], ["C", 0.3329, 0.002, 0.0133], ["C", 0.1675, 0.1688, 0.0134], ["C", 0.3314, 0.5008, 0.0146], ["C", 0.5023, 0.8377, 0.0131], ["C", 0.4998, 0.3341, 0.0134], ["C", 0.6659, 0.6672, 0.0133], ["C", 0.8343, 0.0022, 0.0143], ["C", 0.6672, 0.1671, 0.0123], ["C", 0.8303, 0.5, 0.0129], ["C", 0.0009, 0.8349, 0.0136], ["C", 0.9996, 0.3351, 0.0138], ["Si", 0.1663, 0.6667, 0.056], ["Si", 0.3333, 0.0005, 0.0554], ["Si", 0.1669, 0.167, 0.0554], ["Si", 0.3327, 0.4998, 0.056], ["Si", 0.5009, 0.8349, 0.0554], ["Si", 0.5002, 0.3334, 0.0553], ["Si", 0.6667, 0.6667, 0.0554], ["Si", 0.8335, 0.0005, 0.0556], ["Si", 0.6667, 0.1666, 0.0549], ["Si", 0.8323, 0.4998, 0.0551], ["Si", 0.0002, 0.8336, 0.0555], ["Si", 0.9999, 0.3335, 0.0556], ["C", 0.1667, 0.5, 0.0695], ["C", 0.3333, 0.8333, 0.0695], ["C", 0.1667, 1.0, 0.0695], ["C", 0.3333, 0.3333, 0.0695], ["C", 0.5, 0.6667, 0.0695], ["C", 0.5, 0.1667, 0.0695], ["C", 0.6667, 0.5, 0.0695], ["C", 0.8333, 0.8333, 0.0695], ["C", 0.6667, 1.0, 0.0695], ["C", 0.8333, 0.3333, 0.0695], ["C", 0.0, 0.6667, 0.0695], ["C", 0.0, 0.1667, 0.0695], ["Si", 0.1667, 0.5, 0.1114], ["Si", 0.3333, 0.8333, 0.1114], ["Si", 0.1667, 1.0, 0.1114], ["Si", 0.3333, 0.3333, 0.1114], ["Si", 0.5, 0.6667, 0.1114], ["Si", 0.5, 0.1667, 0.1114], ["Si", 0.6667, 0.5, 0.1114], ["Si", 0.8333, 0.8333, 0.1114], ["Si", 0.6667, 1.0, 0.1114], ["Si", 0.8333, 0.3333, 0.1114], ["Si", 0.0, 0.6667, 0.1114], ["Si", 0.0, 0.1667, 0.1114], ["C", 0.1667, 0.6667, 0.1254], ["C", 0.3333, 0.0, 0.1254], ["C", 0.1667, 0.1667, 0.1254], ["C", 0.3333, 0.5, 0.1254], ["C", 0.5, 0.8333, 0.1254], ["C", 0.5, 0.3333, 0.1254], ["C", 0.6667, 0.6667, 0.1254], ["C", 0.8333, 0.0, 0.1254], ["C", 0.6667, 0.1667, 0.1254], ["C", 0.8333, 0.5, 0.1254], ["C", 0.0, 0.8333, 0.1254], ["C", 0.0, 0.3333, 0.1254], ["Si", 0.1667, 0.6667, 0.1672], ["Si", 0.3333, 0.0, 0.1672], ["Si", 0.1667, 0.1667, 0.1672], ["Si", 0.3333, 0.5, 0.1672], ["Si", 0.5, 0.8333, 0.1672], ["Si", 0.5, 0.3333, 0.1672], ["Si", 0.6667, 0.6667, 0.1672], ["Si", 0.8333, 0.0, 0.1672], ["Si", 0.6667, 0.1667, 0.1672], ["Si", 0.8333, 0.5, 0.1672], ["Si", 0.0, 0.8333, 0.1672], ["Si", 0.0, 0.3333, 0.1672], ["C", 1.0, 0.5, 0.181], ["C", 0.1667, 0.8333, 0.181], ["C", 0.0, 0.0, 0.181], ["C", 0.1667, 0.3333, 0.181], ["C", 0.3333, 0.6667, 0.181], ["C", 0.3333, 0.1667, 0.181], ["C", 0.5, 0.5, 0.181], ["C", 0.6667, 0.8333, 0.181], ["C", 0.5, 1.0, 0.181], ["C", 0.6667, 0.3333, 0.181], ["C", 0.8333, 0.6667, 0.181], ["C", 0.8333, 0.1667, 0.181], ["Si", 1.0, 0.5, 0.2229], ["Si", 0.1667, 0.8333, 0.2229], ["Si", 0.0, 0.0, 0.2229], ["Si", 0.1667, 0.3333, 0.2229], ["Si", 0.3333, 0.6667, 0.2229], ["Si", 0.3333, 0.1667, 0.2229], ["Si", 0.5, 0.5, 0.2229], ["Si", 0.6667, 0.8333, 0.2229], ["Si", 0.5, 1.0, 0.2229], ["Si", 0.6667, 0.3333, 0.2229], ["Si", 0.8333, 0.6667, 0.2229], ["Si", 0.8333, 0.1667, 0.2229], ["C", 0.1667, 0.6667, 0.2368], ["C", 0.3333, 0.0, 0.2368], ["C", 0.1667, 0.1667, 0.2368], ["C", 0.3333, 0.5, 0.2368], ["C", 0.5, 0.8333, 0.2368], ["C", 0.5, 0.3333, 0.2368], ["C", 0.6667, 0.6667, 0.2368], ["C", 0.8333, 0.0, 0.2368], ["C", 0.6667, 0.1667, 0.2368], ["C", 0.8333, 0.5, 0.2368], ["C", 0.0, 0.8333, 0.2368], ["C", 0.0, 0.3333, 0.2368], ["H", 0.1667, 0.6667, 0.2605], ["H", 0.3333, 0.0, 0.2605], ["H", 0.1667, 0.1667, 0.2605], ["H", 0.3333, 0.5, 0.2605], ["H", 0.5, 0.8333, 0.2605], ["H", 0.5, 0.3333, 0.2605], ["H", 0.6667, 0.6667, 0.2605], ["H", 0.8333, 0.0, 0.2605], ["H", 0.6667, 0.1667, 0.2605], ["H", 0.8333, 0.5, 0.2605], ["H", 0.0, 0.8333, 0.2605], ["H", 0.0, 0.3333, 0.2605], ["O", 0.0002, 0.2027, 0.6861], ["O", 0.8563, 0.175, 0.9629], ["Ti", 0.7334, 0.6728, 0.7716], ["O", 0.983, 0.2998, 0.9049], ["Ti", 0.4744, 0.8069, 0.6687], ["O", 0.793, 0.3374, 0.7937], ["Zr", 0.4938, 0.5058, 0.8346], ["O", 0.9927, 0.0048, 0.9639], ["O", 0.4608, 0.8264, 0.9126], ["Ti", 0.3395, 0.8143, 0.9422], ["Ti", 0.6521, 0.3146, 0.8533], ["Ti", 0.2503, 0.6572, 0.7174], ["O", 0.7911, 0.0865, 0.7246], ["O", 0.0986, 0.5754, 0.8064], ["O", 0.4719, 0.4928, 0.9646], ["O", 0.4701, 0.1401, 0.7066], ["O", 0.1627, 0.5521, 0.8654], ["Ti", 0.0107, 0.7324, 0.7401], ["O", 0.9556, 0.6851, 0.7001], ["O", 0.1909, 0.6909, 0.9155], ["O", 0.485, 0.3625, 0.9176], ["O", 0.4521, 0.8205, 0.8027], ["O", 0.9023, 0.823, 0.7507], ["O", 0.341, 0.1766, 0.9623], ["Zr", 0.293, 0.6675, 0.8275], ["O", 0.3886, 0.7124, 0.7449], ["O", 0.3502, 0.6724, 0.6409], ["O", 0.3629, 0.3253, 0.7078], ["O", 0.9625, 0.9836, 0.6427], ["O", 0.4248, 0.2293, 0.7597], ["O", 0.6981, 0.7066, 0.9116], ["O", 0.1602, 0.8582, 0.643], ["O", 0.2927, 0.043, 0.8364], ["O", 0.0342, 0.3501, 0.7707], ["Ti", 0.6629, 0.5286, 0.9055], ["O", 0.84, 0.3784, 0.8566], ["O", 0.0708, 0.028, 0.8669], ["Ti", 0.5472, 0.3711, 0.7267], ["O", 0.6829, 0.3538, 0.6419], ["O", 0.8472, 0.1846, 0.6416], ["O", 0.646, 0.311, 0.9619], ["O", 0.8216, 0.5174, 0.9109], ["O", 0.878, 0.6021, 0.7694], ["O", 0.6546, 0.6502, 0.8068], ["Ti", 0.0021, 0.3721, 0.8679], ["O", 0.9892, 0.4947, 0.643], ["Zr", 0.998, 0.6512, 0.9348], ["Zr", 0.8075, 0.0344, 0.6748], ["O", 0.1755, 0.3607, 0.6433], ["O", 0.0395, 0.2809, 0.8374], ["Zr", 0.4918, 0.1852, 0.9328], ["O", 0.6811, 0.3055, 0.7407], ["O", 0.176, 0.0032, 0.6923], ["O", 0.4606, 0.6617, 0.6915], ["O", 0.5636, 0.1934, 0.8864], ["O", 0.5571, 0.0375, 0.7584], ["O", 0.8468, 0.6854, 0.963], ["Ti", 0.3312, 0.3827, 0.9367], ["O", 0.8486, 0.6638, 0.6439], ["O", 0.174, 0.8228, 0.9635], ["Zr", 0.3483, 0.4537, 0.676], ["O", 0.1767, 0.2057, 0.9187], ["O", 0.5665, 0.3624, 0.8165], ["Ti", 0.197, 0.1454, 0.8383], ["O", 0.8493, 0.3528, 0.6897], ["Ti", 0.9646, 0.477, 0.7786], ["Ti", 0.1168, 0.0192, 0.9042], ["Zr", 0.3564, 0.0234, 0.6713], ["Ti", 0.4027, 0.0212, 0.8634], ["Ti", 0.3396, 0.664, 0.8914], ["O", 0.303, 0.0267, 0.9018], ["O", 0.3498, 0.1634, 0.6424], ["Ti", 0.9905, 0.1875, 0.935], ["O", 0.4383, 0.6418, 0.8572], ["O", 0.0642, 0.1067, 0.7413], ["Ti", 0.0101, 0.3598, 0.6715], ["O", 0.5989, 0.5331, 0.7482], ["O", 0.3397, 0.6798, 0.9656], ["O", 0.9968, 0.512, 0.9644], ["O", 0.4782, 0.0035, 0.9612], ["O", 0.8625, 0.9028, 0.6981], ["O", 0.9008, 0.0138, 0.9145], ["O", 0.3173, 0.4982, 0.8077], ["Zr", 0.2453, 0.1037, 0.7345], ["O", 0.182, 0.9, 0.7464], ["O", 0.333, 0.5144, 0.912], ["Zr", 0.9942, 0.8472, 0.6715], ["Ti", 0.528, 0.8518, 0.7674], ["O", 0.6983, 0.8488, 0.7626], ["Ti", 0.8014, 0.4781, 0.6707], ["Zr", 0.5818, 0.2257, 0.789], ["O", 0.1593, 0.1791, 0.7996], ["Ti", 0.1333, 0.3343, 0.8013], ["O", 0.6561, 0.8586, 0.6438], ["O", 0.602, 0.9939, 0.6877], ["O", 0.4669, 0.971, 0.6403], ["O", 0.5662, 0.1338, 0.8322], ["O", 0.3291, 0.3166, 0.8512], ["O", 0.4818, 0.4897, 0.6426], ["Ti", 0.6417, 0.1352, 0.7232], ["O", 0.6582, 0.4612, 0.6937], ["O", 0.1799, 0.49, 0.6939], ["O", 0.1643, 0.3343, 0.9635], ["O", 0.6316, 0.4857, 0.8657], ["Ti", 0.8284, 0.8477, 0.9379], ["O", 0.998, 0.8343, 0.9177], ["O", 0.3486, 0.8338, 0.8591], ["Ti", 0.8767, 0.9769, 0.737], ["O", 0.6902, 0.8413, 0.9636], ["O", 0.3145, 0.8115, 0.6906], ["O", 0.091, 0.6049, 0.7412]]}, "structure_after_r2scan": {"lattice_angstrom": [[9.228, 5.328, 0.0], [-9.228, 5.328, 0.0], [0.0, 0.0, 45.188]], "sites_fractional": [["Si", 0.9986, 0.4996, 0.6069], ["Si", 0.1656, 0.8364, 0.6065], ["Si", 0.9934, 0.9979, 0.6068], ["Si", 0.168, 0.3363, 0.6068], ["Si", 0.3337, 0.6662, 0.605], ["Si", 0.3353, 0.1669, 0.6069], ["Si", 0.4975, 0.4982, 0.6069], ["Si", 0.6639, 0.8353, 0.6068], ["Si", 0.4949, 0.9949, 0.605], ["Si", 0.6675, 0.3348, 0.6063], ["Si", 0.8336, 0.6639, 0.607], ["Si", 0.8345, 0.1697, 0.6057], ["C", 0.1656, 0.668, 0.5935], ["C", 0.3315, 0.0002, 0.5919], ["C", 0.1652, 0.1659, 0.5944], ["C", 0.3331, 0.4994, 0.5919], ["C", 0.4994, 0.8322, 0.5914], ["C", 0.5001, 0.3337, 0.5928], ["C", 0.6666, 0.6673, 0.5944], ["C", 0.8306, 0.0007, 0.5924], ["C", 0.6644, 0.1654, 0.5933], ["C", 0.8336, 0.5001, 0.5922], ["C", 0.9976, 0.8331, 0.5929], ["C", 0.0014, 0.3352, 0.5924], ["Si", 0.1661, 0.6668, 0.5511], ["Si", 0.3328, 1.0, 0.5505], ["Si", 0.1663, 0.1664, 0.5514], ["Si", 0.3332, 0.4996, 0.5506], ["Si", 0.5002, 0.8331, 0.5502], ["Si", 0.5, 0.3333, 0.5509], ["Si", 0.6667, 0.6667, 0.5514], ["Si", 0.8326, 0.9999, 0.5507], ["Si", 0.6661, 0.1664, 0.5509], ["Si", 0.8335, 0.5001, 0.5507], ["Si", 0.9995, 0.8331, 0.5509], ["Si", 0.0005, 0.3339, 0.5508], ["C", 0.1667, 0.5, 0.5369], ["C", 0.3333, 0.8333, 0.5369], ["C", 0.1667, 1.0, 0.5369], ["C", 0.3333, 0.3333, 0.5369], ["C", 0.5, 0.6667, 0.5369], ["C", 0.5, 0.1667, 0.5369], ["C", 0.6667, 0.5, 0.5369], ["C", 0.8333, 0.8333, 0.5369], ["C", 0.6667, 1.0, 0.5369], ["C", 0.8333, 0.3333, 0.5369], ["C", 0.0, 0.6667, 0.5369], ["C", 0.0, 0.1667, 0.5369], ["Si", 0.1667, 0.5, 0.495], ["Si", 0.3333, 0.8333, 0.495], ["Si", 0.1667, 1.0, 0.495], ["Si", 0.3333, 0.3333, 0.495], ["Si", 0.5, 0.6667, 0.495], ["Si", 0.5, 0.1667, 0.495], ["Si", 0.6667, 0.5, 0.495], ["Si", 0.8333, 0.8333, 0.495], ["Si", 0.6667, 1.0, 0.495], ["Si", 0.8333, 0.3333, 0.495], ["Si", 0.0, 0.6667, 0.495], ["Si", 0.0, 0.1667, 0.495], ["C", 0.1667, 0.6667, 0.4811], ["C", 0.3333, 0.0, 0.4811], ["C", 0.1667, 0.1667, 0.4811], ["C", 0.3333, 0.5, 0.4811], ["C", 0.5, 0.8333, 0.4811], ["C", 0.5, 0.3333, 0.4811], ["C", 0.6667, 0.6667, 0.4811], ["C", 0.8333, 0.0, 0.4811], ["C", 0.6667, 0.1667, 0.4811], ["C", 0.8333, 0.5, 0.4811], ["C", 0.0, 0.8333, 0.4811], ["C", 0.0, 0.3333, 0.4811], ["Si", 0.1667, 0.6667, 0.4393], ["Si", 0.3333, 0.0, 0.4393], ["Si", 0.1667, 0.1667, 0.4393], ["Si", 0.3333, 0.5, 0.4393], ["Si", 0.5, 0.8333, 0.4393], ["Si", 0.5, 0.3333, 0.4393], ["Si", 0.6667, 0.6667, 0.4393], ["Si", 0.8333, 0.0, 0.4393], ["Si", 0.6667, 0.1667, 0.4393], ["Si", 0.8333, 0.5, 0.4393], ["Si", 0.0, 0.8333, 0.4393], ["Si", 0.0, 0.3333, 0.4393], ["C", 1.0, 0.5, 0.4255], ["C", 0.1667, 0.8333, 0.4255], ["C", 0.0, 0.0, 0.4255], ["C", 0.1667, 0.3333, 0.4255], ["C", 0.3333, 0.6667, 0.4255], ["C", 0.3333, 0.1667, 0.4255], ["C", 0.5, 0.5, 0.4255], ["C", 0.6667, 0.8333, 0.4255], ["C", 0.5, 1.0, 0.4255], ["C", 0.6667, 0.3333, 0.4255], ["C", 0.8333, 0.6667, 0.4255], ["C", 0.8333, 0.1667, 0.4255], ["Si", 1.0, 0.5, 0.3836], ["Si", 0.1667, 0.8333, 0.3836], ["Si", 0.0, 0.0, 0.3836], ["Si", 0.1667, 0.3333, 0.3836], ["Si", 0.3333, 0.6667, 0.3836], ["Si", 0.3333, 0.1667, 0.3836], ["Si", 0.5, 0.5, 0.3836], ["Si", 0.6667, 0.8333, 0.3836], ["Si", 0.5, 1.0, 0.3836], ["Si", 0.6667, 0.3333, 0.3836], ["Si", 0.8333, 0.6667, 0.3836], ["Si", 0.8333, 0.1667, 0.3836], ["C", 0.1667, 0.6667, 0.3696], ["C", 0.3333, 0.0, 0.3696], ["C", 0.1667, 0.1667, 0.3696], ["C", 0.3333, 0.5, 0.3696], ["C", 0.5, 0.8333, 0.3696], ["C", 0.5, 0.3333, 0.3696], ["C", 0.6667, 0.6667, 0.3696], ["C", 0.8333, 0.0, 0.3696], ["C", 0.6667, 0.1667, 0.3696], ["C", 0.8333, 0.5, 0.3696], ["C", 0.0, 0.8333, 0.3696], ["C", 0.0, 0.3333, 0.3696], ["H", 0.1667, 0.6667, 0.3459], ["H", 0.3333, 0.0, 0.3459], ["H", 0.1667, 0.1667, 0.3459], ["H", 0.3333, 0.5, 0.3459], ["H", 0.5, 0.8333, 0.3459], ["H", 0.5, 0.3333, 0.3459], ["H", 0.6667, 0.6667, 0.3459], ["H", 0.8333, 0.0, 0.3459], ["H", 0.6667, 0.1667, 0.3459], ["H", 0.8333, 0.5, 0.3459], ["H", 0.0, 0.8333, 0.3459], ["H", 0.0, 0.3333, 0.3459], ["Si", 0.0001, 0.5004, 0.0005], ["Si", 0.1679, 0.8319, 0.0001], ["Si", 0.9998, 0.0007, 0.9998], ["Si", 0.1662, 0.3335, 0.0004], ["Si", 0.3338, 0.6668, 0.002], ["Si", 0.3348, 0.1679, 0.9993], ["Si", 0.4971, 0.4984, 0.0006], ["Si", 0.6704, 0.8341, 0.0], ["Si", 0.4995, 0.0008, 0.9993], ["Si", 0.6656, 0.3312, 0.9989], ["Si", 0.8345, 0.6677, 0.9996], ["Si", 0.8373, 0.167, 0.9994], ["C", 0.1668, 0.6665, 0.0148], ["C", 0.3337, 0.0006, 0.0133], ["C", 0.1679, 0.1669, 0.0134], ["C", 0.332, 0.4996, 0.0146], ["C", 0.5028, 0.8358, 0.0134], ["C", 0.5008, 0.333, 0.0137], ["C", 0.6663, 0.6653, 0.0135], ["C", 0.8344, 0.0007, 0.0144], ["C", 0.668, 0.1656, 0.0126], ["C", 0.8315, 0.4989, 0.0132], ["C", 0.0017, 0.8342, 0.0135], ["C", 0.0007, 0.3342, 0.0139], ["Si", 0.1663, 0.6665, 0.056], ["Si", 0.3332, 0.0002, 0.0554], ["Si", 0.1669, 0.1665, 0.0554], ["Si", 0.3326, 0.4996, 0.056], ["Si", 0.5011, 0.8345, 0.0555], ["Si", 0.5003, 0.3332, 0.0555], ["Si", 0.6667, 0.6661, 0.0554], ["Si", 0.8335, 0.0002, 0.0557], ["Si", 0.6668, 0.1661, 0.0551], ["Si", 0.8323, 0.4996, 0.0553], ["Si", 0.0004, 0.8335, 0.0554], ["Si", 0.0001, 0.3334, 0.0556], ["C", 0.1667, 0.5, 0.0695], ["C", 0.3333, 0.8333, 0.0695], ["C", 0.1667, 1.0, 0.0695], ["C", 0.3333, 0.3333, 0.0695], ["C", 0.5, 0.6667, 0.0695], ["C", 0.5, 0.1667, 0.0695], ["C", 0.6667, 0.5, 0.0695], ["C", 0.8333, 0.8333, 0.0695], ["C", 0.6667, 1.0, 0.0695], ["C", 0.8333, 0.3333, 0.0695], ["C", 0.0, 0.6667, 0.0695], ["C", 0.0, 0.1667, 0.0695], ["Si", 0.1667, 0.5, 0.1114], ["Si", 0.3333, 0.8333, 0.1114], ["Si", 0.1667, 1.0, 0.1114], ["Si", 0.3333, 0.3333, 0.1114], ["Si", 0.5, 0.6667, 0.1114], ["Si", 0.5, 0.1667, 0.1114], ["Si", 0.6667, 0.5, 0.1114], ["Si", 0.8333, 0.8333, 0.1114], ["Si", 0.6667, 1.0, 0.1114], ["Si", 0.8333, 0.3333, 0.1114], ["Si", 0.0, 0.6667, 0.1114], ["Si", 0.0, 0.1667, 0.1114], ["C", 0.1667, 0.6667, 0.1254], ["C", 0.3333, 0.0, 0.1254], ["C", 0.1667, 0.1667, 0.1254], ["C", 0.3333, 0.5, 0.1254], ["C", 0.5, 0.8333, 0.1254], ["C", 0.5, 0.3333, 0.1254], ["C", 0.6667, 0.6667, 0.1254], ["C", 0.8333, 0.0, 0.1254], ["C", 0.6667, 0.1667, 0.1254], ["C", 0.8333, 0.5, 0.1254], ["C", 0.0, 0.8333, 0.1254], ["C", 0.0, 0.3333, 0.1254], ["Si", 0.1667, 0.6667, 0.1672], ["Si", 0.3333, 0.0, 0.1672], ["Si", 0.1667, 0.1667, 0.1672], ["Si", 0.3333, 0.5, 0.1672], ["Si", 0.5, 0.8333, 0.1672], ["Si", 0.5, 0.3333, 0.1672], ["Si", 0.6667, 0.6667, 0.1672], ["Si", 0.8333, 0.0, 0.1672], ["Si", 0.6667, 0.1667, 0.1672], ["Si", 0.8333, 0.5, 0.1672], ["Si", 0.0, 0.8333, 0.1672], ["Si", 0.0, 0.3333, 0.1672], ["C", 1.0, 0.5, 0.181], ["C", 0.1667, 0.8333, 0.181], ["C", 0.0, 0.0, 0.181], ["C", 0.1667, 0.3333, 0.181], ["C", 0.3333, 0.6667, 0.181], ["C", 0.3333, 0.1667, 0.181], ["C", 0.5, 0.5, 0.181], ["C", 0.6667, 0.8333, 0.181], ["C", 0.5, 1.0, 0.181], ["C", 0.6667, 0.3333, 0.181], ["C", 0.8333, 0.6667, 0.181], ["C", 0.8333, 0.1667, 0.181], ["Si", 1.0, 0.5, 0.2229], ["Si", 0.1667, 0.8333, 0.2229], ["Si", 0.0, 0.0, 0.2229], ["Si", 0.1667, 0.3333, 0.2229], ["Si", 0.3333, 0.6667, 0.2229], ["Si", 0.3333, 0.1667, 0.2229], ["Si", 0.5, 0.5, 0.2229], ["Si", 0.6667, 0.8333, 0.2229], ["Si", 0.5, 1.0, 0.2229], ["Si", 0.6667, 0.3333, 0.2229], ["Si", 0.8333, 0.6667, 0.2229], ["Si", 0.8333, 0.1667, 0.2229], ["C", 0.1667, 0.6667, 0.2368], ["C", 0.3333, 0.0, 0.2368], ["C", 0.1667, 0.1667, 0.2368], ["C", 0.3333, 0.5, 0.2368], ["C", 0.5, 0.8333, 0.2368], ["C", 0.5, 0.3333, 0.2368], ["C", 0.6667, 0.6667, 0.2368], ["C", 0.8333, 0.0, 0.2368], ["C", 0.6667, 0.1667, 0.2368], ["C", 0.8333, 0.5, 0.2368], ["C", 0.0, 0.8333, 0.2368], ["C", 0.0, 0.3333, 0.2368], ["H", 0.1667, 0.6667, 0.2605], ["H", 0.3333, 0.0, 0.2605], ["H", 0.1667, 0.1667, 0.2605], ["H", 0.3333, 0.5, 0.2605], ["H", 0.5, 0.8333, 0.2605], ["H", 0.5, 0.3333, 0.2605], ["H", 0.6667, 0.6667, 0.2605], ["H", 0.8333, 0.0, 0.2605], ["H", 0.6667, 0.1667, 0.2605], ["H", 0.8333, 0.5, 0.2605], ["H", 0.0, 0.8333, 0.2605], ["H", 0.0, 0.3333, 0.2605], ["O", 0.9989, 0.1934, 0.687], ["O", 0.858, 0.1731, 0.9633], ["Ti", 0.7391, 0.6521, 0.7715], ["O", 0.9928, 0.2934, 0.9048], ["Ti", 0.4756, 0.7978, 0.6683], ["O", 0.801, 0.3228, 0.7933], ["Zr", 0.503, 0.4928, 0.8344], ["O", 0.9903, 0.0025, 0.9637], ["O", 0.4643, 0.8165, 0.9131], ["Ti", 0.3407, 0.8111, 0.9419], ["Ti", 0.6597, 0.3033, 0.8534], ["Ti", 0.2613, 0.6463, 0.7166], ["O", 0.7911, 0.07, 0.7253], ["O", 0.1052, 0.5556, 0.8065], ["O", 0.4712, 0.4859, 0.9649], ["O", 0.4706, 0.1242, 0.7069], ["O", 0.168, 0.5433, 0.8659], ["Ti", 0.0136, 0.7126, 0.7388], ["O", 0.9592, 0.6697, 0.6983], ["O", 0.1927, 0.6855, 0.9155], ["O", 0.4877, 0.3543, 0.9177], ["O", 0.4641, 0.8057, 0.8038], ["O", 0.8963, 0.7954, 0.7474], ["O", 0.3461, 0.1757, 0.9625], ["Zr", 0.3011, 0.6509, 0.828], ["O", 0.3915, 0.6983, 0.7461], ["O", 0.3481, 0.6684, 0.6409], ["O", 0.3645, 0.3118, 0.7082], ["O", 0.9637, 0.9778, 0.643], ["O", 0.4249, 0.2083, 0.7601], ["O", 0.6968, 0.6951, 0.9121], ["O", 0.1629, 0.854, 0.6431], ["O", 0.2991, 0.0266, 0.8377], ["O", 0.0422, 0.3325, 0.7709], ["Ti", 0.6648, 0.519, 0.9053], ["O", 0.8472, 0.3654, 0.857], ["O", 0.0795, 0.0219, 0.8679], ["Ti", 0.5476, 0.3519, 0.7261], ["O", 0.6831, 0.3483, 0.6423], ["O", 0.8489, 0.1787, 0.642], ["O", 0.6491, 0.3094, 0.9627], ["O", 0.824, 0.5101, 0.9118], ["O", 0.8877, 0.5882, 0.7694], ["O", 0.668, 0.6367, 0.8075], ["Ti", 0.0111, 0.3613, 0.868], ["O", 0.9895, 0.4896, 0.6433], ["Zr", 0.9998, 0.6481, 0.9354], ["Zr", 0.8112, 0.0243, 0.6739], ["O", 0.1751, 0.3524, 0.6434], ["O", 0.0528, 0.271, 0.8377], ["Zr", 0.4999, 0.181, 0.9339], ["O", 0.6819, 0.2869, 0.7409], ["O", 0.1748, 0.989, 0.6931], ["O", 0.4543, 0.649, 0.6919], ["O", 0.5701, 0.1867, 0.8864], ["O", 0.5587, 0.0205, 0.7592], ["O", 0.8484, 0.6821, 0.9633], ["Ti", 0.3316, 0.3707, 0.9378], ["O", 0.8481, 0.658, 0.6438], ["O", 0.176, 0.8206, 0.9636], ["Zr", 0.3474, 0.4388, 0.6757], ["O", 0.1744, 0.1871, 0.92], ["O", 0.5713, 0.3454, 0.8166], ["Ti", 0.2067, 0.133, 0.8389], ["O", 0.8561, 0.3507, 0.69], ["Ti", 0.9749, 0.4607, 0.778], ["Ti", 0.1362, 0.011, 0.9045], ["Zr", 0.3549, 0.0186, 0.6704], ["Ti", 0.4175, 0.0097, 0.8631], ["Ti", 0.3436, 0.6542, 0.8923], ["O", 0.3152, 0.0123, 0.9033], ["O", 0.3475, 0.1618, 0.643], ["Ti", 0.9862, 0.1722, 0.9358], ["O", 0.441, 0.6222, 0.8579], ["O", 0.0597, 0.0813, 0.7435], ["Ti", 0.011, 0.3505, 0.6712], ["O", 0.5989, 0.5081, 0.7502], ["O", 0.3399, 0.679, 0.9658], ["O", 0.9988, 0.5111, 0.9647], ["O", 0.4805, 0.9994, 0.9617], ["O", 0.8606, 0.8883, 0.6971], ["O", 0.8756, 0.0041, 0.9157], ["O", 0.3275, 0.4842, 0.8079], ["Zr", 0.2443, 0.0857, 0.7354], ["O", 0.1792, 0.8819, 0.7474], ["O", 0.3314, 0.5035, 0.9132], ["Zr", 0.9935, 0.8362, 0.6709], ["Ti", 0.534, 0.8364, 0.7682], ["O", 0.7034, 0.8315, 0.7634], ["Ti", 0.8063, 0.4727, 0.6705], ["Zr", 0.5892, 0.212, 0.7885], ["O", 0.171, 0.1659, 0.8], ["Ti", 0.1435, 0.3199, 0.8015], ["O", 0.6558, 0.8501, 0.6436], ["O", 0.6066, 0.9802, 0.688], ["O", 0.4706, 0.9691, 0.641], ["O", 0.574, 0.1195, 0.8326], ["O", 0.3396, 0.3017, 0.8523], ["O", 0.4843, 0.4872, 0.6429], ["Ti", 0.6408, 0.1157, 0.7236], ["O", 0.6627, 0.451, 0.6948], ["O", 0.1812, 0.4759, 0.6938], ["O", 0.166, 0.3276, 0.9637], ["O", 0.6403, 0.475, 0.8654], ["Ti", 0.8239, 0.8418, 0.938], ["O", 0.0003, 0.8347, 0.9184], ["O", 0.3592, 0.8205, 0.8592], ["Ti", 0.8732, 0.9554, 0.7368], ["O", 0.6882, 0.8344, 0.9641], ["O", 0.319, 0.8034, 0.6914], ["O", 0.0973, 0.5886, 0.7404]]}, "definitions": "The barrier for holes is the channel's valence edge less the insulator's, and that for electrons is the insulator's conduction edge less the channel's. By our own rule, the glass's valence edge passes over one filled level for every 20 anions, which in oxides usually puts it 0.2 to 0.7 eV under the highest, and with nitrogen can put it further. Its conduction edge passes over up to as many empty levels that are spread over fewer than ten atoms.", "run_times": ["r²SCAN and HSE06 on the channel's crystal (8 atoms): 8 s on 16 vCPUs (Intel Xeon).", "melt, quench and vibrations of the glass with PET-MAD, 6 runs (102 atoms): 931 to 2,815 s each on 4 vCPUs (AMD EPYC, Intel Xeon).", "r²SCAN relaxation of the glass in the DFT code, 6 runs (102 atoms): 165 to 732 s each on 16 vCPUs (AMD EPYC, Intel Xeon).", "levels of the glass in the DFT code, once with HSE06 and twice with dielectric-dependent PBE0, 6 runs (102 atoms): 257 to 531 s each on 16 vCPUs (AMD EPYC, Intel Xeon).", "melt and quench of the insulator on the channel with PET-MAD, 10 runs (279 atoms): 669 to 2,172 s each on 16 vCPUs (AMD EPYC, Intel Xeon).", "r²SCAN relaxation of the stack in the DFT code, 10 runs (375 atoms): 197 to 633 s each on 16 vCPUs (AMD EPYC, Intel Xeon)."]}